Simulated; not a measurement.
{"material": "amorphous B₄₅Zn₂₂Al₁₇Ca₁₆ oxide", "family": "silicate glasses and oxynitrides", "design": {"base": "B", "second": "Al", "second_percent": 17, "third": "Ca", "third_percent": 16, "fourth": "Zn", "fourth_percent": 22, "nitrogen": 0}, "nominal_atomic_percent": {"Al": 7.36, "B": 19.48, "Ca": 6.93, "O": 56.71, "Zn": 9.52}, "method": "One cell of this glass, which learned potentials quenched from the melt and DFT then relaxed. One cell's values scatter about the glass's. Springs kept the hot anions from pairing. So fast a quench leaves more disorder than a real glass has, and the composition may really crystallise or unmix. VASP then calculated the cells in r²SCAN+rVV10 at one k-point, without spin. A cell counts as relaxed if no force is over 0.15 eV/Å. A learned potential proposes how the ions follow a strain or a field, and directions in which it slides are pinned. That can leave one cell's modulus a fifth too high. The moduli are Voigt's averages, an upper bound. Neighbours are counted within 1.32 times the cation's usual distance to its three nearest anions, and their means are over the cations. The mean bond length averages each kind of bond's median. The formation energy is from the elements' crystals and molecules, whose runs had their own cutoff and k-meshes, with no correction. The electrons' responses are plain r²SCAN's. The spectrum is of independent electrons on a finer mesh, with the empty bands raised by HSE06's shift. Tauc's line is fitted where α is 30,000 to 200,000 per cm, and no gap is given where it ends well below the cells' lowest transitions. The index is at 633 nm, from ε∞ in a finite field, with that spectrum's dispersion.", "check_against_measurements": {"summary": "Against measurements on dense films and bulk glasses of oxides and oxynitrides, this method's mean error, and its root-mean-square error in a change, were: density 1% low and 5% (45 cases); Young's modulus 18% low and 21% (29 cases); index 1% high and 3% (34 cases); dielectric constant κ 3% low and 37% (76 cases); Tauc gap 13% low and 23% (31 cases, and 1 with no value). Over amorphous materials of all sorts, they were 1% high and 2% for 50 bond lengths, and 1% high and 13% for 53 coordination numbers. No formation energy or thermal conductivity was compared.", "properties": {"density": {"bar": "met", "least_change_taken_as_resolved": "12%"}, "Young's modulus": {"bar": "missed, with an error in a change of 21% (23% among films), against a bar of 11% and 64% for predicting no change", "least_change_taken_as_resolved": "26%"}, "refractive index": {"bar": "missed, with an error in a change of 4.1% among films, against a bar of 3.5% and 19% for predicting no change", "least_change_taken_as_resolved": "7%"}, "dielectric constant κ": {"bar": "missed, with an error in a change of 37% (45% among films), against a bar of 15% and 90% for predicting no change", "least_change_taken_as_resolved": "57%"}, "Tauc gap": {"bar": "missed, with an error in a change of 23%, against a bar of 9% and 39% for predicting no change", "least_change_taken_as_resolved": "26%"}, "mean bond length": {"bar": "missed, with an error in a change of 2.7% among films, against a bar of 2% and 22% for predicting no change", "least_change_taken_as_resolved": "4%"}, "mean coordination number": {"bar": "missed, with an error in a change of 13% (15% among films), against a bar of 10% and 69% for predicting no change", "least_change_taken_as_resolved": "17%"}}}, "atoms_in_the_cell": {"Al": 8, "B": 20, "Ca": 7, "O": 58, "Zn": 9}, "density_g_per_cm3": 3.279, "youngs_modulus_gpa": 89.705, "mean_coordination": 4.318, "mean_bond_length_angstrom": 1.854, "formation_energy_ev_per_atom": -2.657, "static_dielectric_constant": 8.189, "refractive_index": 1.689, "tauc_gap_ev": 4.662, "bulk_modulus_gpa": 85.54, "shear_modulus_gpa": 33.845, "electronic_dielectric_constant": 2.805, "hse06_gap_between_levels_at_gamma_ev": 4.783, "failures": [], "structure_from_the_learned_potential": {"cubic_cell_side_angstrom": 10.442, "positions_angstrom": {"Al": [[1.059, 7.59, 1.837], [0.937, 4.79, 7.325], [5.08, 7.894, 6.12], [0.416, 0.703, 4.294], [7.002, 9.908, 0.774], [8.716, 9.125, 3.134], [6.541, 2.149, 10.252], [8.161, 5.848, 2.37]], "B": [[0.485, 5.18, 2.559], [8.822, 1.087, 9.662], [9.116, 5.674, 8.838], [0.527, 2.685, 6.373], [1.448, 2.878, 2.537], [4.501, 3.802, 3.526], [6.572, 7.894, 3.626], [4.935, 1.326, 4.48], [6.153, 0.089, 3.402], [9.505, 3.395, 10.012], [6.1, 4.368, 1.61], [9.731, 9.58, 0.583], [0.373, 8.451, 4.488], [4.847, 0.203, 6.837], [1.444, 3.102, 9.208], [8.022, 4.101, 4.792], [5.318, 3.784, 8.5], [7.089, 9.532, 6.952], [4.148, 0.609, 9.424], [5.436, 7.667, 1.274]], "Ca": [[8.036, 2.13, 2.91], [3.172, 5.055, 0.621], [8.349, 7.113, 6.355], [7.699, 2.286, 6.869], [3.532, 1.111, 1.857], [6.022, 6.757, 9.144], [2.101, 8.361, 6.492]], "O": [[8.599, 9.433, 1.349], [7.484, 4.78, 5.884], [0.449, 3.835, 2.827], [4.904, 4.492, 2.353], [2.043, 5.933, 6.574], [0.037, 7.607, 5.456], [1.958, 4.321, 8.798], [4.782, 4.681, 9.391], [1.387, 1.65, 3.164], [1.956, 1.955, 8.73], [2.422, 3.129, 1.643], [7.878, 7.424, 3.098], [6.277, 7.322, 4.885], [1.803, 6.86, 0.206], [1.15, 9.583, 4.752], [4.416, 1.237, 5.792], [8.957, 4.564, 9.635], [8.567, 2.891, 4.915], [6.501, 8.34, 7.286], [6.476, 3.111, 1.278], [6.422, 0.462, 2.039], [1.588, 5.989, 2.846], [6.439, 3.044, 8.749], [6.371, 1.214, 4.311], [4.26, 0.818, 8.079], [8.636, 2.388, 10.421], [6.256, 8.409, 0.438], [5.458, 7.756, 2.648], [10.12, 3.538, 7.042], [9.102, 1.266, 8.33], [0.808, 9.189, 8.163], [4.901, 6.436, 7.125], [7.43, 0.551, 9.928], [9.889, 5.84, 1.945], [9.325, 0.287, 3.582], [4.465, 7.004, 0.594], [2.442, 8.756, 2.092], [6.822, 5.488, 1.266], [10.367, 8.289, 3.165], [8.114, 6.499, 8.598], [6.325, 0.242, 6.929], [3.6, 7.552, 4.974], [10.346, 6.001, 8.237], [4.9, 1.302, 10.331], [0.384, 3.089, 10.087], [0.259, 1.391, 5.951], [8.389, 9.479, 6.538], [6.956, 9.35, 3.75], [0.173, 8.586, 0.544], [4.245, 9.394, 6.582], [7.862, 4.573, 3.498], [4.726, 3.69, 7.248], [1.769, 3.269, 6.207], [4.665, 10.438, 3.635], [4.44, 2.433, 3.602], [4.173, 4.59, 4.591], [3.177, 10.183, 9.986], [9.916, 0.264, 10.285]], "Zn": [[9.918, 10.348, 7.224], [5.629, 5.214, 5.733], [2.677, 5.882, 4.66], [0.643, 7.557, 9.255], [3.52, 5.244, 7.679], [3.691, 8.698, 3.504], [3.097, 8.379, 0.297], [1.324, 0.234, 9.268], [3.28, 2.335, 6.969]]}}, "structure_relaxed_by_dft": {"cubic_cell_side_angstrom": 10.412, "positions_angstrom": {"Al": [[1.092, 7.581, 1.82], [0.914, 4.786, 7.29], [5.062, 7.865, 6.132], [0.417, 0.694, 4.275], [6.98, 9.876, 0.758], [8.702, 9.093, 3.111], [6.549, 2.148, 10.23], [8.13, 5.842, 2.356]], "B": [[0.478, 5.159, 2.543], [8.801, 1.072, 9.627], [9.074, 5.656, 8.831], [0.496, 2.686, 6.339], [1.455, 2.854, 2.525], [4.474, 3.801, 3.489], [6.568, 7.876, 3.649], [4.923, 1.342, 4.443], [6.156, 0.115, 3.378], [9.476, 3.374, 10.008], [6.069, 4.398, 1.581], [9.711, 9.54, 0.578], [0.36, 8.394, 4.473], [4.837, 0.219, 6.811], [1.435, 3.091, 9.19], [7.995, 4.083, 4.763], [5.311, 3.759, 8.484], [7.07, 9.504, 6.951], [4.157, 0.625, 9.395], [5.423, 7.606, 1.307]], "Ca": [[8.043, 2.153, 2.86], [3.15, 5.031, 0.628], [8.319, 7.075, 6.359], [7.685, 2.28, 6.815], [3.505, 1.074, 1.834], [5.992, 6.744, 9.155], [2.093, 8.331, 6.473]], "O": [[8.569, 9.374, 1.325], [7.436, 4.72, 5.874], [0.454, 3.808, 2.816], [4.868, 4.507, 2.325], [2.031, 5.934, 6.571], [0.019, 7.527, 5.421], [1.922, 4.323, 8.781], [4.767, 4.639, 9.39], [1.404, 1.624, 3.155], [1.954, 1.957, 8.683], [2.427, 3.106, 1.626], [7.876, 7.399, 3.125], [6.286, 7.339, 4.923], [1.81, 6.835, 0.196], [1.117, 9.537, 4.771], [4.398, 1.252, 5.757], [8.934, 4.546, 9.633], [8.597, 2.893, 4.869], [6.468, 8.33, 7.33], [6.473, 3.15, 1.257], [6.43, 0.497, 2.01], [1.583, 5.975, 2.83], [6.44, 3.024, 8.712], [6.367, 1.252, 4.286], [4.266, 0.834, 8.052], [8.601, 2.365, 0.006], [6.213, 8.382, 0.467], [5.446, 7.701, 2.682], [10.061, 3.528, 7.03], [9.088, 1.277, 8.299], [0.805, 9.16, 8.133], [4.884, 6.41, 7.138], [7.412, 0.531, 9.873], [9.847, 5.8, 1.923], [9.305, 0.292, 3.541], [4.441, 6.955, 0.625], [2.462, 8.754, 2.079], [6.78, 5.537, 1.249], [10.354, 8.261, 3.135], [8.07, 6.49, 8.615], [6.318, 0.252, 6.885], [3.593, 7.519, 4.974], [10.286, 5.984, 8.194], [4.898, 1.324, 10.306], [0.382, 3.05, 10.081], [0.261, 1.383, 5.926], [8.37, 9.425, 6.527], [6.949, 9.342, 3.716], [0.188, 8.552, 0.534], [4.229, 9.376, 6.559], [7.801, 4.566, 3.476], [4.705, 3.688, 7.228], [1.733, 3.292, 6.166], [4.665, 0.006, 3.603], [4.42, 2.432, 3.555], [4.141, 4.571, 4.565], [3.182, 10.167, 9.965], [9.903, 0.264, 10.259]], "Zn": [[9.894, 10.32, 7.192], [5.57, 5.129, 5.77], [2.65, 5.859, 4.652], [0.634, 7.523, 9.215], [3.485, 5.247, 7.72], [3.707, 8.66, 3.502], [3.12, 8.356, 0.273], [1.328, 0.232, 9.243], [3.251, 2.351, 6.919]]}}, "run_times": ["melt and quench on the learned potential PET-MAD-S 1.6 (with VASP's single points, to correct its pressure), 6 runs (97 to 102 atoms): 5,759 to 9,023 s each on 4 vCPUs (AMD EPYC).", "r²SCAN+rVV10 relaxation in VASP, 6 runs (97 to 102 atoms): 455 to 2,091 s each on 16 vCPUs (AMD EPYC, Intel Xeon).", "r²SCAN response to a field in VASP, 4 runs (97 to 102 atoms): 1,393 to 2,448 s each on 16 vCPUs (AMD EPYC, Intel Xeon).", "r²SCAN+rVV10 force constants in VASP, 4 runs (97 to 102 atoms): 1,008 to 1,503 s each on 16 vCPUs (AMD EPYC, Intel Xeon).", "r²SCAN+rVV10 elastic constants in VASP, 6 runs (97 to 102 atoms): 1,540 to 2,767 s each on 16 vCPUs (AMD EPYC, Intel Xeon).", "HSE06 levels in VASP, 4 runs (97 to 102 atoms): 170 to 220 s each on 16 vCPUs (AMD EPYC).", "r²SCAN optical spectrum in VASP, 4 runs (97 to 102 atoms): 462 to 792 s each on 16 vCPUs (AMD EPYC)."]}